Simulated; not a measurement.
{"formula": "C13H15ClO7", "space_group": "P1", "property": "refractive index and optical absorption", "method": {"name": "r²SCAN+rVV10 by independent particles, moved to HSE06's gap, without excitons, local fields, phonons or spin–orbit coupling", "program": "dft", "known_error": "In our tests on three crystals of molecules or rare-gas atoms the refractive index was 6 to 9% too high, partly because their relaxed cells are denser than the measured ones."}, "notes": ["Local fields, which are strong in a molecule or a molecular ion, would lower the index most along its bonds, and can halve the birefringence, though they hardly changed a carbonate's.", "The onsets rest on HSE06's gap, which is too narrow in such crystals, and leave out excitons, which lower a real edge and so take back much of that error, or reverse it. In our two tests, that gap lay 0.3 and 0.4 eV above the measured edge of absorption.", "Coordinates of k are in the reciprocal axes of the conventional cell.", "The remaining notes are on the crystal's structure and ground state.", "In a crystal of molecules, the gap in r²SCAN+rVV10 was typically 35 to 45% narrower than by G₀W₀ in our tests."], "structure": {"cell": {"a": 4.926, "b": 5.506, "c": 12.62, "alpha": 98.57, "beta": 94, "gamma": 106.58}, "sites": [["C", "1a", 0, 0, 0], ["C", "1a", -0.0003, 0.2145, 0.451], ["C", "1a", 0.135, 1.0006, 0.2877], ["C", "1a", 0.5844, 0.7239, 0.5903], ["C", "1a", 0.7021, 0.4561, 0.3232], ["C", "1a", 0.7127, 0.4982, 0.4363], ["C", "1a", 0.84, 0.2351, 0.1598], ["C", "1a", 0.8415, 0.2904, 0.2742], ["C", "1a", 0.8589, 0.3777, 0.5001], ["C", "1a", 0.8821, 0.7113, 0.9592], ["C", "1a", 0.9005, 0.6452, 0.8396], ["C", "1a", 0.9814, 0.0769, 0.1164], ["C", "1a", 0.9917, 0.1693, 0.3381], ["H", "1a", -0.0093, 0.6069, 1.0053], ["H", "1a", 0.1215, 0.7295, 0.8253], ["H", "1a", 0.1121, 0.2504, 0.7667], ["H", "1a", 0.2247, 0.0561, 0.9854], ["H", "1a", 0.2279, -0.0066, 0.4603], ["H", "1a", 0.2172, 0.1596, 0.6595], ["H", "1a", 0.4663, 0.6803, 0.2999], ["H", "1a", 0.4658, 0.8621, 0.6058], ["H", "1a", 0.4853, 0.5527, 0.6241], ["H", "1a", 0.6138, 0.3087, 0.7839], ["H", "1a", 0.7221, 0.3192, 0.108], ["H", "1a", 0.7674, 0.7357, 0.7959], ["H", "1a", 0.8052, 0.8111, 0.6269], ["H", "1a", 0.8642, 0.409, 0.5871], ["H", "1a", 0.8905, 0.1033, 0.9531], ["O", "1a", 0.1296, 0.9619, 0.1792], ["O", "1a", 0.1467, 0.1015, 0.5125], ["O", "1a", 0.2687, 0.885, 0.3378], ["O", "1a", 0.2606, 0.1836, 0.7375], ["O", "1a", 0.5671, 0.5725, 0.2598], ["O", "1a", 0.5722, 0.662, 0.4764], ["O", "1a", 0.8235, 0.3773, 0.8008], ["Cl", "1a", 0.5121, 0.5955, 0.983]], "relaxed_in": "r²SCAN+rVV10", "starting_structure": "a measured one from the Crystallography Open Database"}, "values": {"refractive_index_at_long_wavelengths": 1.79, "electronic_permittivity": 3.22, "refractive_index_at_589_nm": 1.88, "refractive_index_at_589_nm_by_polarisation": {"at 52° from a": 1.57, "at 38° from c": 1.88, "at 51° from a": 2.14}, "birefringence_at_long_wavelengths": 0.441, "birefringence_at_589_nm": 0.57, "abbe_number": 10, "onset_of_direct_absorption_at_1_per_μm_eV": 3.33, "onset_above_band_gap_eV": 0.19, "onset_of_direct_absorption_at_10_per_μm_eV": 3.35, "direct_absorption_at_589_nm_per_μm": 0, "efficiency_of_an_ideal_solar_cell_0.5_μm_thick_by_direct_absorption_percent": 1.6}, "ground_state": {"method": "r²SCAN+rVV10", "program": "dft", "energy_above_hull_meV_per_atom": 212, "magnetic_order": "none"}, "notes_on_the_results": {"notes": ["Every transition is moved up by 0.71 eV, which makes the least direct gap 3.33 eV, as in HSE06. The band gap in HSE06 is 3.14 eV, and without phonons nothing is absorbed between the two.", "The transition across r²SCAN+rVV10's least direct gap, at the zone-boundary point k = (0.5, −0.5, 0.5), is weak: its Kane energy 2|p|²/m is 0.77 eV, as a mean over polarisations. The first transition at that point whose mean Kane energy is 1 eV or more lies 1.01 eV higher. But absorption is strong just above that gap, so the transition across the least direct gap doesn't describe the edge.", "Some polarisation reaches 1 per μm at 3.33 eV, and at 3.48 eV all of them do, a spread of 0.16 eV. The first polarisation lies at 26° from c and the last at 53° from a, 82° apart.", "Up to 10 eV, the mean ε₂, smoothed by 0.1 eV, has 7 peaks, of which the lowest in energy and the most prominent are 4.2 at 3.6 eV, 2.7 at 4.0 eV, 1.5 at 4.5 eV and 3.4 at 5.1 eV.", "Sunlight (AM1.5G) offers 1.2 mA/cm² above the band gap of 3.14 eV, of which a film 500 nm thick on a mirror, with no reflection at its front, absorbs 0.6 by direct transitions. With only the radiative loss of a perfect absorber with that gap, a film's efficiency would be 1.6%.", "The remaining notes are on the crystal's structure and ground state.", "Its volume ends 5% smaller than in the measured structure from which it began. The calculation leaves out thermal and zero-point expansion."]}, "run_times": {"this_property": ["HSE06 single point with band energies (36 atoms, 32 k-points, bands at 4 k-points): 38 s on 16 vCPUs (AMD EPYC).", "r²SCAN+rVV10 single point with independent-particle optics (36 atoms, 50 k-points, 140 bands, k·p interpolation between the k-points): 22 s on 16 vCPUs (AMD EPYC).", "r²SCAN+rVV10 single point with independent-particle optics (36 atoms, 50 k-points, 1 k-point for the optics, 50 empty bands): 31 s on 16 vCPUs (AMD EPYC).", "Together these used 24 vCPU-minutes."]}}